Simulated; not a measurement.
{"formula": "(H3O)SO3F", "space_group": "Pnma", "property": "refractive index and optical absorption", "method": {"name": "r²SCAN+rVV10 by independent particles, moved to HSE06's gap, without excitons, local fields, phonons or spin–orbit coupling", "program": "dft", "known_error": "In our tests on three crystals of molecules or rare-gas atoms the refractive index was 6 to 9% too high, partly because their relaxed cells are denser than the measured ones."}, "notes": ["The onsets rest on HSE06's gap, which is too narrow in such crystals, and leave out excitons, which lower a real edge and so take back much of that error, or reverse it. In our two tests, that gap lay 0.3 and 0.4 eV above the measured edge of absorption.", "The remaining notes are on the crystal's structure and ground state.", "In a crystal of molecules, the gap in r²SCAN+rVV10 was typically 35 to 45% narrower than by G₀W₀ in our tests."], "structure": {"cell": {"a": 7.726, "b": 6.338, "c": 7.181}, "sites": [["H", "4c", 0.2322, 0.25, 0.0813], ["H", "8d", 0.0728, 0.1198, 0.1848], ["S", "4c", 0.0464, 0.25, 0.6919], ["O", "4c", 0.1489, 0.25, 0.1853], ["O", "4c", 0.4153, 0.25, 0.9498], ["O", "8d", 0.0606, 0.0594, 0.8024], ["F", "4c", 0.2214, 0.25, 0.5781]], "relaxed_in": "r²SCAN+rVV10", "starting_structure": "a calculated one from the Materials Project"}, "values": {"refractive_index_at_long_wavelengths": 1.51, "electronic_permittivity": 2.28, "refractive_index_at_589_nm": 1.52, "refractive_index_at_589_nm_by_polarisation": {"along a": 1.51, "along b": 1.54, "along c": 1.5}, "birefringence_at_long_wavelengths": 0.04, "birefringence_at_589_nm": 0.041, "abbe_number": 92, "onset_of_direct_absorption_at_1_per_μm_eV": 9.03, "onset_above_band_gap_eV": 1.27, "onset_of_direct_absorption_at_10_per_μm_eV": 10.09, "direct_absorption_at_589_nm_per_μm": 0, "efficiency_of_an_ideal_solar_cell_0.5_μm_thick_by_direct_absorption_percent": 0.0}, "ground_state": {"method": "r²SCAN+rVV10", "program": "dft", "energy_above_hull_meV_per_atom": 0, "magnetic_order": "none"}, "notes_on_the_results": {"notes": ["Every transition is moved up by 1.35 eV, which makes the least direct gap 7.83 eV, as in HSE06. The band gap in HSE06 is 7.77 eV, and without phonons nothing is absorbed between the two.", "The transition across r²SCAN+rVV10's least direct gap, at Γ, is forbidden or nearly so: its Kane energy 2|p|²/m is under 0.01 eV. The first transition at that point whose mean Kane energy is 1 eV or more lies 1.99 eV higher.", "Direct absorption that is under 1 per μm, but can still matter in a thick piece, begins at the least direct gap of 7.83 eV.", "Some polarisation reaches 1 per μm at 8.89 eV, and at 9.29 eV all of them do, a spread of 0.40 eV. By axis, it is first reached at 9.29 eV along a, 8.89 eV along b and 8.92 eV along c.", "Up to 15 eV, the mean ε₂, smoothed by 0.1 eV, has peaks of 3.1 at 10.8 eV, 3.0 at 11.8 eV and 2.2 at 14.6 eV."]}, "run_times": {"this_property": ["HSE06 single point with band energies (36 atoms, 3×3×3 k-mesh, bands at 8 k-points): 23 s on 16 vCPUs (AMD EPYC).", "r²SCAN+rVV10 single point with independent-particle optics (36 atoms, 48 k-points, 24-point k-mesh for the optics, 172 bands, k·p interpolation between the k-points): 27 s on 16 vCPUs (AMD EPYC).", "r²SCAN+rVV10 single point with independent-particle optics (36 atoms, 48 k-points, 1 k-point for the optics, 63 empty bands): 19 s on 16 vCPUs (AMD EPYC).", "Together these used 18 vCPU-minutes."]}}